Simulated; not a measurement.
{"formula": "AgGaTe2", "space_group": "I-42d", "property": "relaxed structure and ground state", "method": {"name": "rVV10", "program": "VASP 6.6.1", "in_general": "The crystal is relaxed with density functional theory in VASP, a plane-wave PAW code, using rVV10, a nonlocal van der Waals functional, with spin. DFT starts from a learned potential's guess (PET-MAD or PET-OMat) where that lies near the starting structure, and from the starting structure too where the guess goes far. A few collinear magnetic orders are tried wherever a moment survives, and the relaxation keeps the starting symmetry unless such an order lowers it. All this is at 0 K, for perfectly ordered crystals, without zero-point energy, spin–orbit coupling or a Hubbard U. VASP gives the energies, forces and stresses, and our own optimiser moves the atoms and the cell, with the stress corrected for the finite cutoff."}, "values": {"volume_Å3_per_atom": 32.09, "density_g_per_cm3": 5.6, "formation_energy_eV_per_atom": -0.225, "band_gap_eV": 0.0, "magnetic_order": "none"}, "structure": {"cell": {"a": 6.446, "c": 12.359}, "sites": [["Ag", "4a", 0, 0, 0], ["Ga", "4b", 0, 0, 0.5], ["Te", "8d", 0.2653, 0.25, 0.125]], "relaxed_in": "rVV10", "starting_structure": "a measured one from the Crystallography Open Database", "before_relaxation": {"space_group": "I-42d", "cell": {"a": 6.288, "c": 11.94}, "sites": [["Ag", "4a", 0, 0, 0], ["Ga", "4b", 0, 0, 0.5], ["Te", "8d", 0.26, 0.25, 0.125]]}}, "measured": ["Measured at an unlisted temperature: a = 6.288 Å and c = 11.940 Å (Hahn et al., Zeitschrift für anorganische und allgemeine Chemie, 1953; COD 1509354). The relaxed volume is 8.8% larger. In the measured cell, the relaxed fractional coordinates put every atom within 0.04 Å of its measured place."], "notes_on_the_results": {"notes": ["Relaxed AgGaTe₂: space group I-42d, 8 atoms in the primitive cell, 32.09 Å³ per atom, 5.60 g/cm³", "Neighbours: Ag has 4 Te at 2.81 Å [AgTe₄ tetrahedron]. Ga has 4 Te at 2.70 Å [GaTe₄ tetrahedron]. Te has 2 Ga at 2.70 Å and 2 Ag at 2.81 Å.", "Formation energy: −0.225 eV per atom, from fcc Ag (space group Fm-3m), α-Ga (space group Cmce) and trigonal Te (space group P3_121).", "Magnetism: no moments. No lower state came from starting with parallel spins.", "Band gap (rVV10): none, or under 0.05 eV, as the valence and conduction bands touch or nearly do. They are at most 0.01 eV apart, and the search goes no further. The density of states at the Fermi level, averaged over about 0.1 eV, is under 0.02 per eV per atom."]}, "run_times": {"this_calculation": ["VASP, rVV10 single point, 4 runs (8 atoms): from 35 s (16 k-points, spin-polarised, light settings) to 72 s (200 k-points) on 16 vCPUs (AMD EPYC), summing to 3.8 min.", "The learned potential PET-OMat, finite-difference Hessian to precondition DFT's relaxation (8 atoms): 7 s on 4 vCPUs (Intel Xeon).", "VASP, rVV10 relaxation (8 atoms, 75 k-points, 3 steps): 2.6 min on 16 vCPUs (AMD EPYC).", "VASP, rVV10 single point with band energies (8 atoms, 200 k-points, bands at 226 k-points): 4.7 min on 16 vCPUs (AMD EPYC).", "Together these used 3.0 vCPU-hours."]}}